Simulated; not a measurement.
{"formula": "LiLuSiO4", "space_group": "Pnma", "property": "refractive index and optical absorption", "method": {"name": "r²SCAN by independent particles, moved to HSE06's gap, without excitons, local fields, phonons or spin–orbit coupling", "program": "dft", "known_error": "In our tests on 54 crystals with direct gaps over 1.2 eV, it missed the refractive index measured below the gap by 3% on average, while Abbe numbers were about a quarter too high, and absorption near the edge was often only half the measured."}, "notes": ["r²SCAN puts lutetium's filled 4f level too high, so it may form the valence top here or mix into it, where a real crystal's doesn't.", "The onsets share the error of HSE06's gap. In our tests on 19 crystals other than halides to which it gave over 6 eV, HSE06 missed the measured gap, mostly an edge of absorption, by 0.65 eV on average, and was usually too narrow.", "The remaining notes are on the crystal's structure and ground state.", "The gap in r²SCAN is typically 20 to 30% too narrow, by our tests."], "values": {"refractive_index_at_long_wavelengths": 1.72, "electronic_permittivity": 2.95, "refractive_index_at_589_nm": 1.73, "refractive_index_at_589_nm_by_polarisation": {"along a": 1.75, "along b": 1.73, "along c": 1.72}, "birefringence_at_long_wavelengths": 0.02, "birefringence_at_589_nm": 0.021, "abbe_number": 67, "onset_of_direct_absorption_at_1_per_μm_eV": 7.06, "onset_above_band_gap_eV": 0.45, "onset_of_direct_absorption_at_10_per_μm_eV": 8.13, "direct_absorption_at_589_nm_per_μm": 0, "efficiency_of_an_ideal_solar_cell_0.5_μm_thick_by_direct_absorption_percent": 0.0}, "structure": {"cell": {"a": 10.702, "b": 6.198, "c": 4.881}, "sites": [["Li", "4a", 0, 0, 0], ["Lu", "4c", 0.2232, 0.25, 0.4767], ["Si", "4c", 0.4129, 0.25, 0.9149], ["O", "4c", 0.0519, 0.25, 0.7158], ["O", "4c", 0.4037, 0.25, 0.2434], ["O", "8d", 0.1621, 0.545, 0.2714]], "relaxed_in": "r²SCAN", "starting_structure": "a guess, made by putting other elements into another crystal's structure, and relaxing or resizing it with learned potentials"}, "ground_state": {"method": "r²SCAN", "program": "dft", "energy_above_hull_meV_per_atom": 0, "magnetic_order": "none"}, "notes_on_the_results": {"notes": ["Every transition is moved up by 1.20 eV, which makes the least direct gap 6.61 eV, as in HSE06. That is also its band gap.", "The transition across r²SCAN's least direct gap, at Γ, is forbidden or nearly so: its Kane energy 2|p|²/m is under 0.01 eV. The first transition at that point whose mean Kane energy is 1 eV or more lies 0.41 eV higher.", "Direct absorption that is under 1 per μm, but can still matter in a thick piece, begins at the least direct gap of 6.61 eV.", "Some polarisation reaches 1 per μm at 7.00 eV, and at 7.14 eV all of them do, a spread of 0.14 eV. By axis, it is first reached at 7.14 eV along a, 7.00 eV along b and 7.14 eV along c.", "Up to 14 eV, the mean ε₂, smoothed by 0.1 eV, has peaks of 4.4 at 9.5 eV, 3.5 at 10.6 eV and 3.6 at 12.0 eV."]}, "run_times": {"this_property": ["HSE06 single point with band energies (28 atoms, 18 k-points, bands at 6 k-points): 35 s on 16 vCPUs (Intel Xeon).", "r²SCAN single point with independent-particle optics (28 atoms, 60 k-points, 30-point k-mesh for the optics, 207 bands, k·p interpolation between the k-points): 4.0 min on 4 vCPUs (Intel Xeon).", "r²SCAN single point with independent-particle optics (28 atoms, 60 k-points, 1 k-point for the optics, 69 empty bands): 74 s on 4 vCPUs (Intel Xeon).", "Together these used 30 vCPU-minutes."]}}